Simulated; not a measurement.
{"formula": "ZnNpF6", "space_group": "Fm-3m", "property": "magnetic ground state among collinear orders", "method": {"name": "r²SCAN+U (U = 1 eV on Np)", "program": "dft", "known_error": "Our tests don't give its error for the magnetic order of a compound of Np or Pu, and it can choose the wrong order, or give one to a crystal that really has none."}, "notes": ["The moments are spins alone, and a site's is that within a sphere whose radius is about 0.4 of its atom's shortest bond.", "The values with spin–orbit coupling rest on a further run, with no atom moved and the spins started along c. All the others leave it out. A small change in an actinide's spin doesn't show that the coupling matters little.", "The moments on neptunium are the spins alone, without the orbital moment, which opposes the spin and is usually as large or larger. The real moments on neptunium, and their order, may be quite different, or they may vanish.", "With spin–orbit coupling a gap in r²SCAN+U is usually too narrow, so it needn't be nearer the real one than the gap without."], "caution": "Some of these results are doubtful; see the notes after them.", "structure": {"cell": {"a": 8.373}, "sites": [["Zn", "4a", 0, 0, 0], ["Np", "4b", 0.5, 0.5, 0.5], ["F", "24e", 0.2406, 0, 0]], "relaxed_in": "r²SCAN+U (U = 1 eV on Np)", "starting_structure": "a calculated one from the Alexandria database"}, "values": {"magnetic_order": "ferromagnetic", "kind_of_order_is_decided_in_this_method": false, "net_moment_μB_per_formula_unit": 3.0, "magnetisation_T": 0.24, "site_moments_μB": {"Np": 2.58}, "with_spin_orbit": {"sizes_of_spin_moments_μB": {"Np": 2.46}, "net_spin_moment_μB_per_formula_unit": 2.87}, "without_it_on_the_same_k_points": {"sizes_of_spin_moments_μB": {"Np": 2.58}, "net_spin_moment_μB_per_formula_unit": 3.0}, "list_of_orders": [{"order": "spins opposed in half of the Np–Np pairs at 5.92 Å", "energy_meV_per_magnetic_atom": -0.4}, {"order": "spins opposed in 2/3 of the Np–Np pairs at 5.92 Å", "energy_meV_per_magnetic_atom": -0.3}, {"order": "parallel spins", "energy_meV_per_magnetic_atom": 0}, {"order": "no moments", "energy_meV_per_magnetic_atom": 2888}]}, "ground_state": {"method": "r²SCAN+U", "program": "dft", "energy_above_hull_meV_per_atom": 49}, "notes_on_the_results": {"notes": ["By their coarse meshes of k-points, the list's energies can be several meV off.", "The lowest orders that were compared lie within 1 meV per magnetic atom of each other, so in this method the crystal would order only below about 10 K, if at all, unless other pairs of spins couple more strongly.", "The magnetic order is undecided, since the lowest states are too close to rank with confidence. One of them has opposed spins and no net moment, and the values are for another.", "No state is clearly lower than this one, of those found from four collinear starts. The list's distances and energies, per Np, are from rougher runs with fewer k-points, on the structure relaxed from parallel spins. With the full k-points, and relaxed only where that promised a gain, the best other state lies 0.2 meV per Np lower. That is so slight that parallel spins are shown by convention. The gap depends on the order: in r²SCAN+U and on the same k-points, another state, with opposed spins and no net moment, has a gap that is 0.11 eV wider. In the list, the state at +2888 is a metal.", "The electrons with a U may settle in several states, and this is the lowest that a search found in this cell. A run that starts from free atoms' orbitals, with high parallel spins, ends instead in a metal. That lies 164 meV per atom above the lowest state that a search of the orbitals finds, with both on a starting guess that a learned potential had relaxed and DFT hadn't."]}}